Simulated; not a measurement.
{"formula": "PrZn5", "space_group": "P6/mmm", "property": "orbital make-up of the electronic states", "method": {"name": "r²SCAN, with Löwdin's projections of the states", "program": "our DFT code", "known_error": "In our tests on 61 crystals, our DFT code and VASP agreed within 0.05 eV on a centre and 1 point on a share nine times in ten, but another choice of orbitals often changes a share by 10 to 60% of itself, and typically moves a centre by 0.1 eV, or by 0.3 for an early metal's d and 0.7 for a metal's p."}, "notes": ["Our DFT code projects the states on free atoms' orbitals, made orthogonal by Löwdin's method, and our own script averages over energy, so counts and shares are approximate.", "A shell's centre is the mean energy of the middle 80% of its filled states, over all its element's atoms, and its marks are the means around their 10% and 90% points. Its count includes its share of the bonds, so a formally empty shell has one too.", "In our tests against measurement (in arXiv:1505.05245 and arXiv:2007.11150), r²SCAN put the d states of Zn and Cd 1.6 to 3.2 eV too high.", "Energies are from the Fermi level, and states are counted down to −17 eV. A shell may have gaps between its marks, so its centre is a mean and needn't be a level. Weight in a distant band can pull a mark far out, and the centre too.", "Densities of states are of both spins, and are converged to about 5%, except beside narrow peaks and in dips. Those at the Fermi level are averaged over about 0.1 eV, so beside a steep edge they take in its tail.", "The d shell of Pr is wide enough to take in part of the neighbours' states, so its weight in the filled states and at the Fermi level can be too high.", "The remaining notes are on the crystal's structure and ground state.", "Pr is calculated as trivalent, with its 4f electrons held in the core, so their moment and levels are left out. Its PAW file is pslibrary's, regenerated with an added f projector that was set by agreement with VASP."], "caution": "Some of these results are doubtful; see the notes after them.", "structure": {"cell": {"a": 5.378, "c": 4.175}, "sites": [["Pr", "1a", 0, 0, 0], ["Zn", "2c", "1/3", "2/3", 0], ["Zn", "3g", 0.5, 0, 0.5]], "relaxed_in": "r²SCAN", "starting_structure": "a calculated one from the Materials Project"}, "values": {"filled_shells": {"Pr 5d": {"electrons_per_atom": 3.1, "centre_eV": -2.14, "lower_mark_eV": -6.7, "upper_mark_eV": -0.4}, "Zn 3d": {"electrons_per_atom": 10.0, "centre_eV": -7.65, "lower_mark_eV": -8.3, "upper_mark_eV": -7.1}}, "states_at_the_fermi_level_per_eV_per_atom": 0.33, "mean_states_per_eV_per_atom_in_ranges_from_the_fermi_level": {"−1.5 to 0 eV": 0.41, "−0.3 to 0 eV": 0.34, "0 to 0.3 eV": 0.35, "0 to 1.5 eV": 0.32}, "shares_at_the_fermi_level_percent": {"Pr 5d": 44, "Zn 3d": 2, "the rest": 55}, "states_at_the_fermi_level_per_eV_per_atom_of_its_element": {"Pr 5d": 0.87, "Zn 3d": 0.007}}, "ground_state": {"method": "r²SCAN", "program": "our DFT code", "energy_above_hull_meV_per_atom": 0, "magnetic_order_without_4f_moments": "none"}, "notes_on_the_results": {"notes": ["Within 1.5 eV of the Fermi level the density of states, per eV and atom and averaged over about 0.1 eV, is highest (0.51) at −0.90 eV. Within 1.5 eV of the Fermi level it is lowest (0.18) at +0.70 eV.", "The rest of the states lies in shells that aren't named, such as most elements' outer s, or in no orbital, as between the atoms. At the Fermi level it is so large that the named shells are a poor description. Most metals' empty p shells aren't projected on, so their neighbours' counts and shares take in part of that weight.", "The remaining notes are on the crystal's structure and ground state.", "Learned potentials relaxed some other structures of this formula and put them higher, and DFT didn't calculate them, so one may still be lower."]}, "run_times": {"this_property": ["Our DFT code, r²SCAN single point with density of states (6 atoms, 576 k-points, 3,136-point k-mesh for the density of states): 22 s on 4 vCPUs (AMD EPYC)."]}}